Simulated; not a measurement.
{"formula": "FeIrB", "space_group": "Fdd2", "property": "relaxed structure and formation energy", "method": {"name": "r²SCAN", "program": "our DFT code", "known_error": "On magnetic metals in our tests, it missed measured formation enthalpies by 0.08 eV per atom and volumes by 2% on average. Its competing phases and elements may have used any of our builds. Put on one zero, their energies agreed within 0.13 meV per atom in nine of ten, but about one magnetic run in fifty ended in another state."}, "notes": ["A learned potential took the relaxation's first steps, and DFT finished it. No distortion of lower symmetry was looked for, except any that an order of spins or orbitals brings, so the crystal may be unstable against one.", "The values with spin–orbit coupling rest on a further run, with no atom moved and the spins started along c. All the others leave it out. In our tests on six compounds, our DFT code and VASP differed by 0.01 eV per atom on average in the coupling's effect on the formation energy.", "The hull is built from a list of measured and predicted phases of these elements, in the same method. Most of those were relaxed by a learned potential and then loosely by DFT, which in a few left the potential's cell as it was.", "In our tests the cohesive energies of 22 transition metals missed by 0.4 eV per atom on average, and a compound carries its elements' errors in proportion.", "The states at the Fermi level are averaged over about 0.1 eV.", "The formation energy is relative to ferromagnetic bcc Fe, fcc Ir and α-rhombohedral B.", "Our list of phases has no other structure of this formula, so none was compared.", "r²SCAN puts the magnetic metals Cr, Fe and Co too low in energy beside many of their compounds, so one that has been made can seem unstable, most of all where that element is among its competing phases. In our tests, the formation energies of CoSb, Co₂P, Zr₂Co, HfCo₂, FeGe, FeSi and Cr₃Si lay about 0.1 to 0.2 eV per atom above measured ones, but those of Pt's alloys with Cr or Fe (CrPt₃, FePt, FePt₃ and Fe₃Pt) lay about as far below.", "r²SCAN can give a metal moments that are too large, or that the real one lacks, and can choose the wrong order."], "structure": {"cell": {"a": 8.587, "b": 9.991, "c": 6.527}, "sites": [["Fe", "16b", 0.0797, 0.1185, 0], ["Ir", "16b", 0.0205, 0.1365, 0.4099], ["B", "16b", 0.0578, 0.2227, 0.6959]], "relaxed_in": "r²SCAN", "before_relaxation": {"source": "a calculated one from the Alexandria database", "space_group": "Fdd2", "cell": {"a": 8.549, "b": 9.903, "c": 6.6}, "sites": [["Fe", "16b", 0.0751, 0.1133, 0], ["Ir", "16b", 0.0243, 0.1361, 0.4168], ["B", "16b", 0.0535, 0.2213, 0.7033]]}}, "values": {"formation_energy_eV_per_atom": -0.195, "energy_above_hull_meV_per_atom": 51, "cohesive_energy_eV_per_atom": 6.19, "band_gap_eV": 0.0, "states_at_fermi_level_per_eV_per_atom": 0.42, "unenhanced_sommerfeld_coefficient_mJ_per_K2_per_mol_of_atoms": 1.0, "density_g_per_cm3": 12.28, "volume_Å3_per_atom": 11.67, "magnetic_order": "ferromagnetic", "kind_of_order_is_decided_in_this_method": true, "net_moment_μB_per_formula_unit": 2.9, "formation_energy_with_spin_orbit_eV_per_atom": -0.185, "band_gap_with_spin_orbit_eV": 0.0, "states_at_fermi_level_with_spin_orbit_per_eV_per_atom": 0.45, "dimensions_of_bonding": 3, "is_polar": true, "nearest_neighbours_Å": {"Ir–B": 2.08, "Fe–B": 2.19}, "neighbours": {"Fe": "3 B (1 at 2.19, 1 at 2.25 and 1 at 2.35 Å), 5 Ir at 2.66 to 2.85 Å and 3 Fe (2 at 2.70 and 1 at 2.74 Å)", "Ir": "4 B at 2.08 to 2.21 Å, 5 Fe at 2.66 to 2.85 Å and 3 Ir (2 at 2.71 and 1 at 2.75 Å)", "B": "4 Ir at 2.08 to 2.21 Å and 3 Fe (1 at 2.19, 1 at 2.25 and 1 at 2.35 Å)"}, "lowest_mixture_of_other_formulas": [{"formula": "Ir4B3", "space_group": "Fmm2", "share_of_atoms": 0.412, "formation_energy_eV_per_atom": -0.26, "structure_is_from": "our own calculations"}, {"formula": "Fe3B2", "space_group": "P4/mbm", "share_of_atoms": 0.392, "formation_energy_eV_per_atom": -0.254, "structure_is_from": "OQMD"}, {"formula": "FeIr", "space_group": "Pm-3m", "share_of_atoms": 0.196, "formation_energy_eV_per_atom": -0.2, "structure_is_by_analogy": true}], "energy_above_that_mixture_meV_per_atom": 51}, "run_times": {"relaxation_and_ground_state": ["The learned potential PET-OMat, first guess at the structure, which DFT may not use (12 atoms): 8 s on 4 vCPUs (AMD EPYC).", "Our DFT code, r²SCAN single point, 3 runs (12 atoms): from 25 s (288 k-points, light settings) to 45 s (288 k-points, spin-polarised, light settings) on 4 vCPUs (Intel Xeon), summing to 96 s.", "Our DFT code, r²SCAN single point, 12 runs (spin-polarised): from 18 s (12 atoms, 288 k-points, light settings) to 2.3 min (24 atoms, 324 k-points) on 16 vCPUs, summing to 7.8 min.", "Our DFT code, r²SCAN relaxation, 5 runs (spin-polarised): from 45 s (12 atoms, 288 k-points, 8 steps) to 1.9 min (24 atoms, 144 k-points, 8 steps) on 16 vCPUs, summing to 7.2 min.", "Our DFT code, r²SCAN single point with band energies (12 atoms, 9×9×9 k-mesh, bands at 254 k-points, spin-polarised): 54 s on 16 vCPUs (AMD EPYC).", "Our DFT code, r²SCAN single point with density of states (12 atoms, 189 k-points, 1,512-point k-mesh for the density of states, spin-polarised): 43 s on 16 vCPUs (Intel Xeon).", "Our DFT code, r²SCAN+SOC single point with density of states (12 atoms, 189 k-points, 1,512-point k-mesh for the density of states): 60 s on 16 vCPUs (AMD EPYC).", "Together these used 4.8 vCPU-hours."]}}